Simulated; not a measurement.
{"formula": "K3Ba2US6", "space_group": "C2/m", "property": "lattice thermal conductivity", "of": {"temperature_K": 300}, "method": {"name": "the phonons' Boltzmann equation with three-phonon, four-phonon and isotope scattering but none by spins, and wave-like tunnelling between branches, on forces from r²SCAN+rVV10", "program": "The DFT code, phono3py 4.13 and FourPhonon 1.3, with our own scripts for the force constants", "known_error": "In our test of r²SCAN near 300 K on 44 crystals that are bonded in three dimensions, it lay typically 13% above single crystals' measured values and 50% above polycrystals', and one in ten was off by a factor of 2. None of those was a metal or a magnet, or held hydrogen."}, "notes": ["The crystal is taken as perfectly ordered, and any mixing of its elements on one kind of site, as in a solid solution, would usually lower the conductivity, and greatly if their masses differ widely.", "The conductivity is a mean over directions, for the perfect lattice as it is at 0 K, whether or not that survives to this temperature.", "The force constants were fitted to the forces in 58 randomly displaced supercells, with Born charges found by perturbation theory with PBEsol+U, on the crystal as relaxed in that, with a U of 4 eV on uranium.", "The forces are those of the antiferromagnetic state that was calculated, at 0 K. Heat that the spins carry is left out, and so is their scattering of phonons. That scattering would lower the lattice's part, above all where the spins are disordered. In our test at 300 K, MnF₂, MnO and MnTe, and NiO and Fe₂O₃ with a U, came out at 0.7 to 1.4 times their measured conductivities, but Cr₂O₃ at 3.4 times.", "The strongest bonds set the cubic forces' share, which says little of a loosely held atom.", "The carriers' medians are weighted by the heat that each mode carries, and that of the free path needn't be the product of the other two. These medians follow whichever modes still carry the heat, so more scattering can raise them.", "Branches are counted from the lowest at each wavevector.", "The phonons' mesh has 810 wavevectors, and a listed mode's share of the heat is that of all its equivalent wavevectors together. The modes nearest Γ also stand for the longer waves that the mesh misses, so their shares, and those of the lowest frequencies, depend on the mesh. The four-phonon rates are sampled at random, so the lifetime and share of a mode that is scattered mostly that way can be far off.", "Tunnelling between branches is in the conductivity, and is left out of the shares of the heat and of the medians.", "An element's sites are numbered in the order in which the structure lists them.", "The heat capacity and the diffusivity too are the vibrations' alone.", "Wavevectors q are in the reciprocal axes of the conventional cell.", "The vibrations are calculated without spin–orbit coupling, which can shift them with such heavy atoms.", "The remaining notes are on the crystal's structure and ground state.", "A partly filled 5f shell has several states in r²SCAN, and a calculation can end in one that is up to 0.1 eV per atom above the lowest, with another gap and another ranking of the magnetic orders.", "The ground state's moments on uranium are the spins alone, without the orbital moments that spin–orbit coupling brings. The real moments on uranium, and their order, may be quite different, or they may vanish.", "r²SCAN puts the filled 5f levels of uranium too high and the empty ones too low, so the real gap may be much wider than r²SCAN's.", "With spin–orbit coupling a gap in r²SCAN+rVV10 is usually too narrow, so it needn't be nearer the real one than the gap without.", "r²SCAN+rVV10 can choose the wrong magnetic order, or give one to a crystal that really has none."], "caution": "The crystal's structure or ground state is in some doubt; see the notes after the results.", "structure": {"cell": {"a": 7.605, "b": 13.149, "c": 7.623, "beta": 109.74}, "sites": [["K", "2a", 0, 0, 0], ["K", "4g", 0, 0.3306, 0], ["Ba", "4h", 0, 0.1663, 0.5], ["U", "2d", 0, 0.5, 0.5], ["S", "4i", 0.2856, 0, 0.7104], ["S", "8j", 0.2152, 0.3561, 0.714]], "relaxed_in": "r²SCAN+rVV10", "starting_structure": "a calculated one from the Alexandria database"}, "values": {"conductivity_W_per_m_K": 1.7, "conductivity_by_axis_W_per_m_K": {"a": 2.1, "b": 1.8, "c": 1.3}, "principal_conductivities_W_per_m_K": [1.2, 1.8, 2.1], "isotopically_pure_conductivity_W_per_m_K": 1.7, "conductivity_in_100_nm_grains_W_per_m_K": 1.2, "conductivity_by_axis_within_one_100_nm_grain_W_per_m_K": {"a": 1.4, "b": 1.3, "c": 0.89}, "frequency_below_which_heat_is_carried_in_100_nm_grains_cm-1": {"50%": 47, "90%": 229}, "percent_of_heat_by_the_lowest_three_branches_in_100_nm_grains": 55, "lattice_thermal_diffusivity_mm2_per_s": 1.3, "isochoric_heat_capacity_MJ_per_m3_K": 1.31, "heat_carriers": {"median_free_path_nm": 23, "median_speed_km_per_s": 2.0, "median_lifetime_ps": 11, "percent_of_heat_capacity_that_carries_half_the_heat": 0.99}, "frequency_below_which_heat_is_carried_cm-1": {"50%": 35, "90%": 173}, "percent_of_heat_by_frequency_cm-1": {"0 to 25": 34, "25 to 50": 32, "50 to 75": 11, "75 to 100": 10, "100 to 125": 2, "125 to 150": 1, "150 to 175": 0, "175 to 200": 1, "200 to 225": 1, "225 to 250": 5, "over 250": 3}, "percent_of_heat_by_branch": {"1": 29, "2": 20, "3": 19, "4": 1, "5": 3, "6": 3, "7 to 36": 25}, "modes_that_carry_the_most_heat": [{"branch": 3, "at": "q = (1/9, 0, 0)", "equivalent_wavevectors": 2, "frequency_cm-1": 21, "speed_km_per_s": 4.1, "lifetime_ps": 86, "percent_of_heat": 4.7}, {"branch": 1, "at": "q = (1/9, 0, −1/9)", "equivalent_wavevectors": 2, "frequency_cm-1": 12, "speed_km_per_s": 2.1, "lifetime_ps": 230, "percent_of_heat": 3.5}, {"branch": 3, "at": "q = (0, 1/5, 0)", "equivalent_wavevectors": 2, "frequency_cm-1": 21, "speed_km_per_s": 4.1, "lifetime_ps": 59, "percent_of_heat": 3.5}, {"branch": 1, "at": "q = (0, 1/5, 1/9)", "equivalent_wavevectors": 4, "frequency_cm-1": 16, "speed_km_per_s": 2.1, "lifetime_ps": 100, "percent_of_heat": 2.8}, {"branch": 2, "at": "q = (1/9, 0, −1/9)", "equivalent_wavevectors": 2, "frequency_cm-1": 12, "speed_km_per_s": 2.0, "lifetime_ps": 130, "percent_of_heat": 1.9}, {"branch": 1, "at": "q = (1/9, 1/5, −2/9)", "equivalent_wavevectors": 4, "frequency_cm-1": 24, "speed_km_per_s": 2.1, "lifetime_ps": 66, "percent_of_heat": 1.4}, {"branch": 3, "at": "q = (1/9, 1/5, 0)", "equivalent_wavevectors": 4, "frequency_cm-1": 31, "speed_km_per_s": 4.1, "lifetime_ps": 14, "percent_of_heat": 1.4}, {"branch": 1, "at": "q = (1/9, 0, 1/9)", "equivalent_wavevectors": 2, "frequency_cm-1": 18, "speed_km_per_s": 2.1, "lifetime_ps": 110, "percent_of_heat": 1.2}], "heat_capacity_weighted_anharmonic_linewidth_percent_of_frequency": 3.0, "that_linewidth_without_four_phonon_scattering_percent": 1.5, "cubic_forces_at_classical_thermal_displacements_percent_of_harmonic": 20, "four_phonon_percent_of_heat_carrying_phonons_scattering": 19, "tunnelling_percent_of_conductivity": 8}, "ground_state": {"method": "r²SCAN+rVV10", "program": "dft", "energy_above_hull_meV_per_atom": 0, "magnetic_order": "antiferromagnetic", "kind_of_order_is_decided_in_this_method": false}, "notes_on_the_results": {"notes": ["The direction of the lowest principal value lies 1° from the normal to a and b.", "The conductivity would be 36% higher without four-phonon scattering, and unchanged in the relaxation-time approximation.", "Our own correction for the longest sound waves, which phono3py's mesh samples poorly, gives 11% of the conductivity.", "The grains' walls are taken to scatter every phonon. The conductivity in grains includes 0.13 W/(m K) of tunnelling, which was calculated again with the walls' scattering added to the modes' widths. The values by axis within one grain include tunnelling.", "Tunnelling isn't calculated again for the mean values without four-phonon scattering and with one isotope of each element, but is held at 0.13 W/(m K).", "By the fitted force constants, the lowest optical mode at Γ is 55 cm⁻¹, with 76% of its kinetic energy on K (75% on K1) and 11% on U; and the lowest mode of the waves that double the cell, at q = (0, 0, 1/2), is 35 cm⁻¹, moving the atoms mostly along b, with 39% of its kinetic energy on Ba, 36% on U and 23% on S (15% on S2). Under 40 cm⁻¹ the fit can be off by tens of cm⁻¹, and can hide a weak instability. A mode can be low because its atoms are heavy, so these shares needn't show which atom is held most loosely.", "A separate calculation of its harmonic spectrum, by frozen waves, found no imaginary mode at its own wavevectors.", "The remaining notes are on the crystal's structure and ground state.", "The magnetic order is undecided, since the lowest states are too close to rank with confidence. The spins lie 7.6 Å or more apart and hardly couple, so they would be paramagnetic at all but the lowest temperatures."]}, "run_times": {"this_property": ["Drawing of randomly displaced supercells: 2 s on 4 vCPUs (AMD EPYC).", "r²SCAN+rVV10 single point, 62 runs (spin-polarised): from 32 s (72 atoms, 3 k-points) to 5.5 min (120 atoms, 2×2×2 k-mesh) on 16 vCPUs, summing to 1.9 h.", "PBEsol+U single point, 4 runs (24 atoms, spin-polarised): from 11 s (8 k-points, light settings) to 58 s (18 k-points) on 4 vCPUs (Intel Xeon), summing to 1.9 min.", "PBEsol+U single point (24 atoms, 60 k-points, spin-polarised): 42 s on 16 vCPUs (Intel Xeon).", "PBEsol+U search for the lowest filling of the orbitals, 2 runs (24 atoms, 4 k-points, spin-polarised, light settings): 9 to 13 s each on 4 vCPUs (Intel Xeon).", "PBEsol+U relaxation (24 atoms, 18 k-points, spin-polarised, 4 steps): 51 s on 16 vCPUs (Intel Xeon).", "PBEsol+U single point with band energies, 2 runs (24 atoms, 60 k-points, spin-polarised): 56 s (bands at 57 k-points) and 65 s (bands at 54 k-points) on 16 vCPUs (Intel Xeon).", "PBEsol+U DFPT permittivity and Born charges with their ground state (24 atoms, 24 k-points, 192-point k-mesh for the field's response in a reduced basis, spin-polarised): 6.3 min on 32 vCPUs (Intel Xeon).", "phono3py and FourPhonon, phonon Boltzmann transport with three-phonon scattering and randomly sampled four-phonon processes, after a fit of force constants to given forces (12 atoms, 810 three-phonon q-points): 7.1 min on 16 vCPUs (AMD EPYC).", "Together these used 37 vCPU-hours."]}}